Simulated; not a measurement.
{"formula": "MgB4", "space_group": "Pnma", "property": "the formation energy and the cohesive energy", "method": {"name": "the RPA on formation and cohesion, starting from the crystal as relaxed in r²SCAN", "program": "VASP 6.6.1", "as_run": ["VASP calculated the energy by the RPA, with exact exchange, on r²SCAN's orbitals, for the structure that r²SCAN relaxed, and moved no atom."], "by_quantity": ["formation energy, cohesive energy: RPA"], "in_general": "Exact exchange plus correlation in the random-phase approximation (RPA), on r²SCAN's orbitals, for the relaxed crystal, its elements and most free atoms, without vibrations. It takes metals and magnets. In our tests it missed 41 measured formation enthalpies by 0.05 eV per atom on average, and r²SCAN by 0.07. Twelve light insulators' cohesive energies were 0.1 to 0.4 eV per atom below the measurements in Goldzak et al. (2022). VASP gives the exchange and correlation energies. In a second check, our DFT code repeats them for the crystal and most elements, but no free atom. Our own scripts combine and extrapolate runs with several cutoffs, k-meshes, boxes and frozen cores.", "caveats": ["The error is judged from the changes with the k-mesh and from tests against a second program. The cohesive energy's error also has an allowance for the free atoms, which is largest, and partly a guess, for an open d shell. Both errors leave out the RPA's own error.", "The RPA's orbitals, r²SCAN's and not PBEsol's, were chosen here partly because they matched measured energies and volumes slightly better, in tests that may have included this crystal."]}, "notes": ["VASP calculated the energy by the RPA, with exact exchange, on r²SCAN's orbitals, for the structure that r²SCAN relaxed, and moved no atom.", "The error is judged from the changes with the k-mesh and from tests against a second program. The cohesive energy's error also has an allowance for the free atoms, which is largest, and partly a guess, for an open d shell. Both errors leave out the RPA's own error. Between two forms of one formula the elements cancel, which usually leaves an error of 0.01 to 0.025 eV per atom. The calculations went as far as 30 k-points for MgB₄, with reduced cutoffs on the finest mesh."], "structure": {"cell": {"a": 5.484, "b": 4.38, "c": 7.398}, "sites": [["Mg", "4c", 0.0431, 0.25, 0.1387], ["B", "4c", 0.0521, 0.25, 0.6478], ["B", "4c", 0.2214, 0.25, 0.8477], ["B", "8d", 0.1328, 0.0581, 0.4372]], "relaxed_in": "r²SCAN", "starting_structure": "a measured one from the Crystallography Open Database"}, "values": {"formation_energy_by_the_RPA_in_eV_per_atom": -0.16, "cohesive_energy_by_the_RPA_in_eV_per_atom": 4.91}, "notes_on_the_results": {"notes": ["Formation energy by the RPA: −0.16 ± 0.03 eV per atom, from hcp Mg (space group P6_3/mmc) and α-rhombohedral B (space group R-3m), whose energies were found beforehand. Solid Mg and B are as r²SCAN+rVV10 relaxed them.", "r²SCAN itself gives a formation energy of −0.175 eV per atom.", "Cohesive energy by the RPA: 4.91 ± 0.05 eV per atom, from free atoms, without zero-point motion. For comparison, it gives 1.37 for hcp Mg and 5.59 for α-rhombohedral B, in eV per atom.", "r²SCAN itself gives a cohesive energy of 5.47 eV per atom. On the same structure as the RPA, exact exchange alone gives 3.7 eV per atom."], "on_the_method": {"uncertainty_of_the_calculation": {"formation energy": "0.03 eV per atom", "cohesive energy": "0.05 eV per atom"}}}, "run_times": {"this_calculation": ["Choice of k-meshes: 1 s on 4 vCPUs (AMD EPYC).", "VASP, r²SCAN ground state (20 atoms, 1,296 k-points): 16 min on 16 vCPUs (AMD EPYC).", "VASP, RPA@r²SCAN total energy with its ground state (20 atoms, 4 k-points, 540 eV cutoff, all bands, 360 eV response cutoff): 52 min on 32 vCPUs (AMD EPYC).", "VASP, RPA@r²SCAN total energy at reduced cutoffs with its ground state (20 atoms, 4 k-points, 400 eV cutoff, bands to 220 eV, 150 eV response cutoff): 3.6 min on 16 vCPUs (AMD EPYC).", "VASP, RPA@r²SCAN total energy at reduced cutoffs with its ground state, 2 runs (20 atoms, 400 eV cutoff, bands to 220 eV, 150 eV response cutoff): 14 min (18 k-points) and 28 min (30 k-points) on 32 vCPUs (AMD EPYC).", "Together these used 56 vCPU-hours."]}}